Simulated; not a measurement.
{"title": "A matched pair for the selective deposition of HfO₂: HfCl₄, with HexSH as the inhibitor, on Cu(111) and on HfO₂", "precursor": "HfCl₄ [hafnium tetrachloride]", "inhibitor": "HexSH [hexanethiol]", "co-reactant": "H₂O [water]", "series": ["Selective deposition: HfCl₄ [hafnium tetrachloride], after each inhibitor, on two surfaces. The first is bare Cu(111), and the second is amorphous HfO₂ with 6.7 OH per nm²"], "method": "Plane-wave PAW DFT, on periodic slabs. Learned potentials quenched any glass and proposed the poses and paths, and r²SCAN+rVV10 refined the lowest, so it gives the structures, bond lengths and charges. The other functionals' energies are single points on those structures, with hybrids only where the slab has a gap. A lower pose or path may exist, and only a few sorts of first reaction were searched. On a layer those were up to three sorts at what is left of the surface, and one attack on the inhibitor.", "known_errors": "Such calculations failed our test of whether they predict a measured selectivity. A kinetic rule, which we fixed beforehand, turned their energies into a call of growth on one surface, on the other, or with no selectivity. It was right for 22 of 50 published cases (44%), where always saying “no selectivity” is right for 25. Of the 25 selective cases it got 6 and had 3 backwards, and it called 9 of the other 25 selective. Where all the functionals agreed it was right for 19 of 38. On 24 further cases it got 11, as does that same guess. This tests the slabs, the energies and that rule together, and says nothing of any one energy's accuracy. The simpler comparisons of rates that are given here weren't tested themselves, and neither they nor the methods' agreement should be read as a forecast of whether or where a film grows. Each surface is one small, ideal patch, which is taken to stay as it is. A rate is that of the most reactive site that was found, however scarce, so a face with few such sites can seem as reactive as one with many. Steps, grain boundaries, dirt, later reactions, the precursor's decomposition in the gas and the growth of nuclei are left out, so a ratio of first steps' rates isn't a film's selectivity. This method's transition states missed our check against measurements: r²SCAN+rVV10 put 18 of 19, mostly of small molecules on silicon and metals, lower against the gas than experiments do, and was off by 0.38 eV on average (76% of their mean size, or 3.7 decades in a rate at 250 °C), and rev-vdW-DF2 by 0.30 eV (59%). A second check judged r²SCAN+rVV10's mean errors by pass marks that we fixed beforehand. Its measurements are mostly of small molecules, and its desorptions mostly of weakly bound ones, near 200 K. The 55 free-energy barriers to desorption from metals were 22% off, mostly too high, which passes, but is no better than guessing one value for all (rev-vdW-DF2 was 30% off, mostly too low, and misses). Without Au and Ag r²SCAN+rVV10's error is 32%, which would miss. The 31 on bare oxides and graphite were 18% off, which passes (rev-vdW-DF2 was 29% off, and misses). The 20 prefactors of desorption were 1.5 decades off, mostly too high, which only just passes, but is no better than guessing one value for all. The 16 free-energy barriers to a first reaction on metals were 26% off, mostly too low, which misses (rev-vdW-DF2 was 26% off, mostly too low, and misses). The 14 free-energy barriers to a layer's decomposition on metals were 51% off, mostly too high, which misses, and is no better than guessing one value for all (rev-vdW-DF2 was 50% off, and misses). The worst was four times too high, in a perfect layer that left its fragments no free site, and 3 more layers gave no value. The 10 chances that a precursor reacts at a collision were 4.2 decades off, too high in 8, which misses, and is no better than guessing one value for all (rev-vdW-DF2 was 4.0 decades off, too high in 8, and misses). About half of those references are our estimates from the dose that saturates a face, whereas the calculation is for its best site. The 12 chances that H₂ or CH₄ reacts at a collision with a metal were 1.6 decades off, too high in 12, which passes (rev-vdW-DF2 was 1.0 decades off, too high in 10, and passes). The 43 full layers' densities were 27% off, which misses. On metals the outcome was right for 42 of 43 molecules that react on heating, and 18 of 27 that leave whole, which misses. Another 5 of its slowest cases hadn't ended. No rate was checked for a precursor of Mo, Ru or Hf, on a native oxide, or for any precursor on a layer.", "definitions": "Energies are electronic ones, in eV, with no zero-point term. A binding energy, a top and a reaction energy count from the surface and the molecule apart, and are negative where they lie lower. A reaction's top is its highest saddle, or what stands in for one, and its products may lie higher still. Its barrier is that top above the whole molecule's bound state, as it's given. No barrier was searched between that state and the gas or a path's start, so the desorption barrier is taken as the binding's size. A reaction's values are those of the site where its path was followed, and its product may lie lower at another. A table of the fastest reaction's rates takes each method's own fastest at each temperature. But on a layer each reaction's way in from the gas was followed too, and gives the top where it's the harder step. A layer's loss counts from the intact layer, with any co-reactant apart. It's that of one of the better-held molecules, so a weaker one may go sooner, and the last ones later. A method that has no value for it is given r²SCAN+rVV10's in the fates. Those and the uptakes are a freshly dosed layer's, before any co-reactant. A star marks what is bound to the surface, and ·H a molecule or ligand that has taken up a hydrogen.", "rates": {"about": "Rates are by transition-state theory, from each named method's energies on r²SCAN+rVV10's structures, with a value for each temperature. The spread is the range of the methods' logarithms. rev-vdW-DF2 and optB88-vdW are close kin, so their agreement shows little. Gases are ideal, with their translation, rigid rotation, symmetry number and spin. Calculated vibrations are r²SCAN+rVV10's harmonic ones, of the whole molecule and of the surface's light atoms that it engages. A small imaginary one counts as real, and any under 50 cm⁻¹ is raised to that. Vibrations from the clean face are r²SCAN+rVV10's harmonic ones for the same sort of state without the inhibitor, so they leave out any entropy that crowding takes. Estimated vibrations come from a rule of ours, which turns a gas's rigid motions into soft vibrations and is fitted to calculated ones, so their prefactors are only typical ones. On 919 calculated states, most of them outside that fit, it misses the free energy's thermal part by 12% on average (about 13-fold in a rate at 280 °C), and by far more with bulky ligands, so it's shifted to match a like calculated state where there is one. Every site is taken to cover 0.2 nm², to match the calculated one, to ignore its neighbours and to trap each molecule that strikes it while it's empty. Desorption follows from that by detailed balance. “At once” marks a constant over kT/h, about 10¹³ s⁻¹, where this theory fails and no spread is given. A reaction's rate is how fast an unreacted site is converted for good, if that were its only reaction. A product can fall back until its by-product leaves, or until a further step uses it up, which is assumed to take a second. Only the time that a site spends unreacted is counted, so a rate can exceed that step's. A layer's group that leaves as a molecule counts as lost only once it's in the gas. An H atom that splits off an arriving molecule on a metal is assumed not to return. The rate includes the wait for a molecule, so it can't exceed the collisions, and methods that all reach that limit may still differ on the barrier. Tunnelling, other conformers and a weakly bound molecule's free gliding are left out, so the spread isn't the whole error. These are single steps on an ideal face, and not rates of growth.", "celsius": [150, 250, 350], "pressures_Pa": {"precursor": 10, "inhibitor": 100, "co-reactant": 100}}, "surfaces": {"Cu(111)": {"is": "bare Cu(111)", "work_function_eV": {"r²SCAN+rVV10": 4.93}}, "HfO₂": {"is": "amorphous HfO₂ with 6.7 OH per nm²", "note": "This is one patch of 1.2 nm² of one glass, whose sites differ from each other and from other patches'.", "slab's_band_edges_from_the_vacuum_eV": {"r²SCAN+rVV10": {"highest_filled": -5.69, "lowest_empty": -1.4}, "HSE06-D3(BJ)": {"highest_filled": -6.39, "lowest_empty": -1.07}}}}, "precursor_on_the_clean_surfaces": {"Cu(111)": {"cell": "0.88 nm², 64 atoms before the gas, 4×4 k-points and 510 eV", "whole_molecule": {"held_by": "4 bonds between its Hf and the face's Cu and 3 bonds between its Cl and the face's Cu", "shortest_distances_Å": {"its Hf to the face's Cu": 2.51, "its Cl to the face's Cu": 2.43}, "its_most_stretched_bond": "Hf–Cl, by 8%", "bader_charge_of_the_bound_molecule_e": -0.3, "binding_energy_eV": {"r²SCAN+rVV10": -1.24, "rev-vdW-DF2": -0.72, "optB88-vdW": -0.78, "spread": "0.52 eV (42%)"}, "vibrations": "calculated", "desorption": {"log10_prefactor_per_second_at_250_C": 16.5, "log10_rate_constant_per_second": {"r²SCAN+rVV10": [3.0, 5.6, 7.4], "rev-vdW-DF2": [9.2, 10.6, 11.6], "optB88-vdW": [8.5, 10.1, 11.1], "spread": [6.2, 5.0, 4.2]}}}, "fastest_reaction_by_r²SCAN+rVV10_at_250_C": {"equation": "HfCl₄ → HfCl₃* + Cl*", "doubts": ["Some of these results are doubtful; see the notes after them."], "sort": "scission of its Hf–Cl bond", "lengths_at_its_top_Å": {"Hf–Cl, parting": 2.95}, "bader_charge_of_the_gas's_atoms_at_its_end_e": -0.21, "reaction_energy_eV": {"r²SCAN+rVV10": -1.19, "rev-vdW-DF2": -0.71, "optB88-vdW": -0.77, "spread": "0.48 eV (40%)"}, "vibrations": "calculated", "log10_prefactor_per_second_at_250_C": 12.8, "notes_on_the_results": {"doubts": ["By r²SCAN+rVV10 at 250 °C its product mostly falls back, so its rate rests on the assumed further step, and would be higher if that is quicker, as when its parts move apart on the metal or one of them desorbs."]}}}, "HfO₂": {"whole_molecule": {"held_by": "2 bonds between its Hf and the face's O, 1 bond between its Cl and the face's Hf and 2 hydrogen bonds between its Cl and the face's H", "shortest_distances_Å": {"its Hf to the face's O": 2.13, "its Cl to the face's Hf": 2.75, "its Cl to the face's H": 2.24}, "its_most_stretched_bond": "Hf–Cl, by 9%", "bader_charge_of_the_bound_molecule_e": -0.12, "binding_energy_eV": {"r²SCAN+rVV10": -2.85, "rev-vdW-DF2": -2.36, "optB88-vdW": -2.59, "HSE06-D3(BJ)": -3.03, "ωB97M-V": -3.01, "spread": "0.67 eV (24%)"}, "vibrations": "calculated", "desorption": {"log10_prefactor_per_second_at_250_C": 17.6, "log10_rate_constant_per_second": {"r²SCAN+rVV10": [-15.0, -8.7, -4.5], "rev-vdW-DF2": [-9.2, -4.1, -0.6], "optB88-vdW": [-11.9, -6.3, -2.5], "HSE06-D3(BJ)": [-17.2, -10.5, -6.0], "ωB97M-V": [-16.9, -10.3, -5.9], "spread": [8.0, 6.4, 5.4]}}}, "fastest_reaction_by_r²SCAN+rVV10_at_250_C": {"equation": "O–H* + HfCl₄ → O–HfCl₃* + HCl", "sort": "exchange of its Cl with the face's O–H", "lengths_at_its_top_Å": {"O–H, parting": 1.39, "H–Cl, forming": 1.43, "Hf–O, forming": 1.88}, "reaction_energy_with_the_by_product_in_the_gas_eV": {"r²SCAN+rVV10": -1.53, "rev-vdW-DF2": -1.23, "optB88-vdW": -1.38, "HSE06-D3(BJ)": -1.68, "ωB97M-V": -1.65, "spread": "0.45 eV (29%)"}, "desorption_barrier_of_the_by_product_eV": {"r²SCAN+rVV10": 0.39, "rev-vdW-DF2": 0.37, "optB88-vdW": 0.41, "HSE06-D3(BJ)": 0.42, "ωB97M-V": 0.34, "spread": "0.08 eV (21%)"}, "vibrations": "calculated", "log10_prefactor_per_second_at_250_C": 12.5}, "other_reactions": [{"equation": "HfCl₄ → HfCl₃* + Cl*", "r²SCAN+rVV10": {"reaction_energy_eV": -2.65}, "notes_on_the_results": {"doubts": ["At 250 °C its product mostly falls back."]}}]}}, "inhibitor_on_the_clean_surfaces": {"Cu(111)": {"cell": "0.88 nm², 64 atoms before the gas, 4×4 k-points and 510 eV", "doubts": ["Some of these results are doubtful; see the notes after them."], "whole_molecule": {"held_by": "1 bond between its S and the face's Cu", "shortest_distances_Å": {"its S to the face's Cu": 2.31}, "bader_charge_of_the_bound_molecule_e": 0.02, "binding_energy_eV": {"r²SCAN+rVV10": -1.39, "rev-vdW-DF2": -1.09, "optB88-vdW": -1.22, "spread": "0.30 eV (22%)"}, "vibrations": "calculated", "desorption": {"log10_prefactor_per_second_at_250_C": 18.1, "log10_rate_constant_per_second": {"r²SCAN+rVV10": [2.3, 7.4], "rev-vdW-DF2": [5.8, 8.2, 9.8], "optB88-vdW": [4.3, 6.9, 8.7]}}}, "fastest_reaction_by_r²SCAN+rVV10_at_250_C": {"equation": "HexSH → C₆H₁₃S* + H*, by S–H scission", "doubts": ["Some of these results are doubtful; see the notes after them."], "sort": "scission of its S–H bond", "lengths_at_its_top_Å": {"S–H, parting": 1.67}, "bader_charge_of_the_gas's_atoms_at_its_end_e": -0.72, "vibrations": "calculated", "log10_prefactor_per_second_at_250_C": 13.3, "notes_on_the_results": {"doubts": ["Its reaction energy is that of a lower form of the product, to which no way was calculated."]}}, "other_reactions": [{"equation": "HexSH → SH* + C₆H₁₃*", "doubts": ["Some of these results are doubtful; see the notes after them."], "notes_on_the_results": {"doubts": ["At 250 °C its product mostly falls back.", "On its path the molecule comes near its periodic image, so the values include that contact."]}}], "notes_on_the_results": {"doubts": ["The bound molecule comes within 2.5 Å of its periodic image, so its energy includes that contact."]}}, "HfO₂": {"whole_molecule": {"held_by": "1 bond between its S and the face's Hf", "shortest_distances_Å": {"its S to the face's Hf": 2.94}, "bader_charge_of_the_bound_molecule_e": 0.02, "binding_energy_eV": {"r²SCAN+rVV10": -1.24, "rev-vdW-DF2": -1.08, "optB88-vdW": -1.37, "HSE06-D3(BJ)": -1.46, "ωB97M-V": -1.33, "spread": "0.38 eV (31%)"}, "vibrations": "calculated", "desorption": {"log10_prefactor_per_second_at_250_C": 18.2, "log10_rate_constant_per_second": {"r²SCAN+rVV10": [4.6, 7.2, 9.0], "rev-vdW-DF2": [6.6, 8.8, 10.3], "optB88-vdW": [3.1, 6.0, 7.9], "HSE06-D3(BJ)": [2.1, 7.2], "ωB97M-V": [3.5, 6.3, 8.2]}}}, "fastest_reaction_by_r²SCAN+rVV10_at_250_C": {"equation": "OH* + HexSH → C₆H₁₃S* + H₂O", "doubts": ["Its top is the highest structure on the lowest way through all that DFT's search calculated, and may be no true saddle.", "Some of these results are doubtful; see the notes after them."], "sort": "condensation of its S–H with the face's O–H group", "lengths_at_its_top_Å": {"S–H, parting": 1.59, "H–O, forming": 1.28, "Hf–S, forming": 2.85}, "reaction_energy_with_the_by_product_in_the_gas_eV": {"r²SCAN+rVV10": -0.37, "rev-vdW-DF2": -0.24, "optB88-vdW": -0.43, "HSE06-D3(BJ)": -0.67, "ωB97M-V": -0.45, "spread": "0.43 eV (116%)"}, "desorption_barrier_of_the_by_product_eV": {"r²SCAN+rVV10": 0.87, "rev-vdW-DF2": 0.72, "optB88-vdW": 0.81, "HSE06-D3(BJ)": 0.75, "ωB97M-V": 0.89, "spread": "0.17 eV (20%)"}, "vibrations": "calculated", "log10_prefactor_per_second_at_250_C": 12.5, "notes_on_the_results": {"doubts": ["An approximate top stands in for its transition state, so its rate is rough."]}}, "other_reactions": [{"equation": "HexSH → C₆H₁₃S* + H*, by S–H scission", "notes_on_the_results": {"doubts": ["At 250 °C its product mostly falls back."]}}]}}, "inhibitor_layers": {"Cu(111)": {"form": "a layer of C₆H₁₃S from HexSH, held by S–Cu bonds (HexSH → C₆H₁₃S* + ½ H₂)", "molecules_in_the_cell": 9, "molecules_per_nm2": 6.1, "height_Å": 10.5, "bonds_to_the_face": {"S–Cu": {"for_each_molecule": 3.0, "mean_Å": 2.31}}, "share_of_the_face_hidden_from_above": 0.98, "widest_opening_from_above_Å": 0.4, "widest_opening_with_one_missing_Å": 2.4, "energy_of_adding_the_first_eV": {"r²SCAN+rVV10": -1.84, "rev-vdW-DF2": -1.42, "optB88-vdW": -1.51, "spread": "0.42 eV (23%)"}, "loss_by_heat": {"equation": "C₆H₁₃S* → C₆H₁₃* + S*", "doubts": ["Some of these results are doubtful; see the notes after them."], "reaction_energy_eV": {"r²SCAN+rVV10": 1.42, "rev-vdW-DF2": 1.31, "optB88-vdW": 1.26, "spread": "0.16 eV (11%)"}, "vibrations": "calculated and estimated", "log10_rate_of_crossing_its_top_per_molecule_per_second": {"r²SCAN+rVV10": [-1.7, 0.7], "rev-vdW-DF2": [-3.7, -0.5, 1.7], "optB88-vdW": [-3.3, -0.2, 1.9]}, "notes_on_the_results": {"doubts": ["By r²SCAN+rVV10 at 250 °C its product mostly falls back, so its rate of crossing is an upper limit on its decomposing by this path.", "In C₆H₁₃S* → C₆H₁₃* + S* nothing was followed to the gas. Its products lie where the path ended, which may be far above their lowest places. So the molecule may decompose nearly as fast as it crosses that top."]}}, "loss_by_H₂O": {"equation": "C₆H₁₃S* + H₂O → HexSH + OH*", "reaction_energy_with_the_by_product_in_the_gas_eV": {"r²SCAN+rVV10": 1.88, "rev-vdW-DF2": 1.76, "optB88-vdW": 2.02, "spread": "0.26 eV (14%)"}, "vibrations": "calculated", "log10_rate_per_molecule_per_second": {"r²SCAN+rVV10": [-12.5, -9.6, -7.8], "rev-vdW-DF2": [-12.7, -10.0, -8.1], "optB88-vdW": [-13.8, -9.7, -7.5], "spread": [1.3, 0.4, 0.6]}, "notes_on_the_results": {"doubts": ["This is of H₂O's binding. No bound state of the whole molecule was found."]}}}, "HfO₂": {"form": "a layer of C₆H₁₃S from HexSH, held by S–Hf bonds, in place of some of the face's OH (HexSH + OH* → C₆H₁₃S* + H₂O)", "molecules_in_the_cell": 5, "molecules_per_nm2": 4.2, "height_Å": 7.3, "bonds_to_the_face": {"S–Hf": {"for_each_molecule": 1.8, "mean_Å": 2.65}}, "share_of_the_face_hidden_from_above": 0.92, "widest_opening_from_above_Å": 1.9, "widest_opening_with_one_missing_Å": 2.8, "face's_protons_left_in_the_cell": {"O–H": 3}, "energy_of_adding_the_first_eV": {"r²SCAN+rVV10": -0.38, "rev-vdW-DF2": -0.27, "optB88-vdW": -0.47, "HSE06-D3(BJ)": -0.76, "ωB97M-V": -0.45, "spread": "0.49 eV (129%)"}, "loss_by_heat": {"equation": "C₆H₁₃S* + H* → HexSH", "doubts": ["Some of these results are doubtful; see the notes after them."], "note": "In r²SCAN+rVV10 its top is crossed far faster than this, and the rate is set by the escape of what leaves.", "reaction_energy_with_the_by_product_adsorbed_eV": {"r²SCAN+rVV10": 0.2, "rev-vdW-DF2": 0.14, "optB88-vdW": 0.12, "HSE06-D3(BJ)": 0.28, "ωB97M-V": 0.21, "spread": "0.16 eV (80%)"}, "reaction_energy_with_the_by_product_in_the_gas_eV": {"r²SCAN+rVV10": 1.34, "rev-vdW-DF2": 1.17, "optB88-vdW": 1.45, "HSE06-D3(BJ)": 1.42, "ωB97M-V": 1.46, "spread": "0.29 eV (22%)"}, "vibrations": "calculated", "log10_rate_per_molecule_per_second": {"r²SCAN+rVV10": [4.8, 7.5, 9.3], "rev-vdW-DF2": [6.8, 9.1, 10.5], "optB88-vdW": [3.5, 6.5, 8.4], "HSE06-D3(BJ)": [3.9, 6.8, 8.7], "ωB97M-V": [3.4, 6.4, 8.3], "spread": [3.4, 2.7, 2.2]}, "notes_on_the_results": {"doubts": ["The layer is crowded, in that its weakest molecule gains 0.8 eV less than a lone one in r²SCAN+rVV10. Any one molecule's loss can relieve that, so a fast loss may only thin the layer."]}}, "loss_by_H₂O": {"equation": "C₆H₁₃S* + H₂O → HexSH + OH*", "doubts": ["Some of these results are doubtful; see the notes after them."], "reaction_energy_with_the_by_product_in_the_gas_eV": {"r²SCAN+rVV10": 0.46, "rev-vdW-DF2": 0.42, "optB88-vdW": 0.67, "HSE06-D3(BJ)": 0.66, "ωB97M-V": 0.59, "spread": "0.25 eV (54%)"}, "vibrations": "calculated", "log10_rate_per_molecule_per_second": {"r²SCAN+rVV10": [-0.9, -0.3, 0.2], "rev-vdW-DF2": [-1.8, -0.9, -0.3], "optB88-vdW": [-0.8, -0.2, 0.3], "HSE06-D3(BJ)": [-2.6, -1.6, -0.9], "ωB97M-V": [-2.2, -1.3, -0.7], "spread": [1.8, 1.4, 1.2]}, "notes_on_the_results": {"doubts": ["The layer is crowded, in that its weakest molecule gains 0.8 eV less than a lone one in r²SCAN+rVV10. Any one molecule's loss can relieve that, so a fast loss may only thin the layer."]}}, "notes_on_the_results": {"doubts": ["At 200 °C, with the inhibitor at 100 Pa and what it gives off at 0.1 Pa, this layer's free energy is up to 0.6 eV a cell above that of a layer of 2 molecules, by r²SCAN+rVV10 and a lone molecule's thermal terms. So it would fill only with more of the inhibitor, or less of that gas."]}}}, "precursor_on_a_full_layer": {"Cu(111)": {"note": "These take the layer as given, though r²SCAN+rVV10 doesn't show it to stay at 350 °C.", "cell": "1.48 nm², with 288 atoms in the slab and its layer, 2×2 k-points and a cutoff of 510 eV", "whole_molecule": {"held_by": "no bond or hydrogen bond, going by distances", "shortest_distances_Å": {"its Hf to an inhibitor's H": 2.91}, "height_of_its_Hf_above_the_undisturbed_layer's_highest_heavy_atom_Å": 3.7, "bader_charge_of_the_bound_molecule_e": -0.02, "binding_energy_eV": {"r²SCAN+rVV10": -0.3, "rev-vdW-DF2": -0.25, "optB88-vdW": -0.39, "spread": "0.14 eV (47%)"}, "vibrations": "estimated", "desorption": {"log10_rate_constant_per_second": {"r²SCAN+rVV10": ["at once", "at once", "at once"], "rev-vdW-DF2": ["at once", "at once", "at once"], "optB88-vdW": ["at once", "at once", "at once"]}}}}, "HfO₂": {"note": "These take the layer as given, though r²SCAN+rVV10 doesn't show it to stay at 150 or 250 or 350 °C.", "doubts": ["Some of these results are doubtful; see the notes after them."], "not_searched": ["The products of scission of its Hf–Cl bond didn't keep their bonds as DFT relaxed them."], "whole_molecule": {"held_by": "bonding of its Hf to the face's O, bonding of its Cl to the face's Hf and hydrogen bonding of its Cl to the face's H", "shortest_distances_Å": {"its Cl to the face's Hf": 2.77, "its Hf to the face's O": 2.05}, "height_of_its_Hf_above_the_undisturbed_layer's_highest_heavy_atom_Å": -7.3, "bader_charge_of_the_bound_molecule_e": -0.15, "binding_energy_eV": {"r²SCAN+rVV10": -0.76, "rev-vdW-DF2": -0.39, "optB88-vdW": -0.65, "HSE06-D3(BJ)": -1.15, "ωB97M-V": -1.0, "spread": "0.76 eV (100%)"}, "vibrations": "estimated", "desorption": {"log10_prefactor_per_second_at_250_C": 18.2, "log10_rate_constant_per_second": {"r²SCAN+rVV10": [9.4, 11.1, 12.2], "rev-vdW-DF2": ["at once", "at once", "at once"], "optB88-vdW": [10.7, 12.1, 13.1], "HSE06-D3(BJ)": [4.6, 7.2, 9.0], "ωB97M-V": [6.5, 8.7, 10.2]}}}, "notes_on_the_results": {"doubts": ["The search moved inhibitors by up to 2.3 Å across the face, and the energies include that. No barrier to those moves was calculated, so the layer may block more than this shows.", "Other bonds changed too, or an inhibitor was pushed up, and the energies include that."]}}}, "precursor_on_a_layer_with_one_molecule_missing": {"Cu(111)": {"note": "These take the layer as given, though r²SCAN+rVV10 doesn't show it to stay at 350 °C.", "cell": "1.48 nm², with 268 atoms in the slab and its layer, 2×2 k-points and a cutoff of 510 eV", "not_searched": ["The products of scission of its Hf–Cl bond didn't keep their bonds as DFT relaxed them."], "whole_molecule": {"held_by": "no bond or hydrogen bond, going by distances", "shortest_distances_Å": {"its Cl to an inhibitor's H": 2.91}, "height_of_its_Hf_above_the_undisturbed_layer's_highest_heavy_atom_Å": 1.6, "bader_charge_of_the_bound_molecule_e": 0.01, "binding_energy_eV": {"r²SCAN+rVV10": -0.49, "rev-vdW-DF2": -0.43, "optB88-vdW": -0.65, "spread": "0.22 eV (45%)"}, "vibrations": "estimated", "desorption": {"log10_prefactor_per_second_at_250_C": 16.5, "log10_rate_constant_per_second": {"r²SCAN+rVV10": [12.0, 12.9, "at once"], "rev-vdW-DF2": [12.7, "at once", "at once"], "optB88-vdW": [10.0, 11.3, 12.1], "spread": [2.7, null, null]}}}}, "HfO₂": {"note": "These take the layer as given, though r²SCAN+rVV10 doesn't show it to stay at 150 or 250 or 350 °C.", "doubts": ["Some of these results are doubtful; see the notes after them."], "whole_molecule": {"held_by": "bonding of its Hf to the face's O, bonding of its Hf to an inhibitor's S, bonding of its Cl to the face's Hf and hydrogen bonding of its Cl to the face's H", "shortest_distances_Å": {"its Cl to the face's Hf": 2.9, "its Hf to an inhibitor's S": 2.71, "its Hf to the face's O": 2.13}, "height_of_its_Hf_above_the_undisturbed_layer's_highest_heavy_atom_Å": -6.5, "bader_charge_of_the_bound_molecule_e": -0.19, "binding_energy_eV": {"r²SCAN+rVV10": -1.92, "rev-vdW-DF2": -1.48, "optB88-vdW": -1.81, "HSE06-D3(BJ)": -2.19, "ωB97M-V": -2.28, "spread": "0.80 eV (42%)"}, "vibrations": "estimated", "desorption": {"log10_prefactor_per_second_at_250_C": 17.8, "log10_rate_constant_per_second": {"r²SCAN+rVV10": [-4.2, 0.0, 2.9], "rev-vdW-DF2": [1.0, 4.2, 6.4], "optB88-vdW": [-2.9, 1.1, 3.7], "HSE06-D3(BJ)": [-7.4, -2.6, 0.7], "ωB97M-V": [-8.5, -3.5, -0.1], "spread": [9.5, 7.7, 6.5]}}}, "other_reactions": [{"doubts": ["Some of these results are doubtful; see the notes after them."], "r²SCAN+rVV10": {"reaction_energy_eV": -1.23}, "notes_on_the_results": {"doubts": ["At 250 °C its product mostly falls back.", "Its saddle wasn't followed down to the reactants and the products.", "Other bonds changed too, or an inhibitor was pushed up, and the energies include that."]}}], "notes_on_the_results": {"doubts": ["Other bonds changed too, or an inhibitor was pushed up, and the energies include that."]}}}, "comparison": {"about": "These are calculated steps on ideal slabs, and no forecast of whether or where a film grows, even where the methods agree. A rule that we built on such steps called 22 of 50 published cases of selective deposition rightly (44%), where always saying “no selectivity” gets 25. What follows comes from the same states as the rates above. The precursor's uptake is how often an empty site gains it for at least a second. Where the bound molecule stays that long, every collision is assumed to count, less any that a calculated saddle before that state turns back. Otherwise it's the collisions times the chance of its likeliest reaction that leaves its central atom there. It has a range where a product can fall back or carry that atom off, or where the whole molecule, if it ignored its neighbours, would fill most sites but leaves within a second, as the further step that uses that state up takes a second or no time. Where r²SCAN+rVV10 has a by-product leave within that second, its calculated exit is the further step, and gives no range. By our own criterion the inhibitor stays where a lone molecule takes the layer's form within 100 s at 100 Pa, and then can't return to the gas within a second. A form that loses an H to a metal, or an acidic one to a bare metallic nitride's N or a metal's adsorbed O (whose hop to the metal is assumed), stays instead unless it's over 0.2 eV uphill in free energy, with that H adsorbed or gone as H₂ at 0.1 Pa, and always where we lack the H's energy. The layer is then taken to be complete, unless heat removes one of its molecules, or takes one over the top of a scission on a metal (other than a β hydrogen's), within a second, which may only thin it, and the precursor then has no rate. Nor has it where a form that wouldn't last crosses such a top, or loses one of two fragments other than H, sooner than it returns to the gas. Otherwise, where no form stays the surface is taken to be clean, though a few molecules may still break there, and where only another form does, whose layer wasn't calculated, the precursor has no rate. A layer is full by our own cut-off on what a further molecule gains, and a missing molecule's site is as it was before the inhibitor came. Further bonds, cross-links and reactions of a molecule's leftover ligands are left out, and only a few sorts of loss were searched. A form that has given off a by-product is assumed not to return, though on a hydroxylated oxide it might, by taking a neighbouring OH's proton.", "the_inhibitor's_fate": {"Cu(111)": {"r²SCAN+rVV10": ["stays", "stays unless it decomposes", "may decompose"], "rev-vdW-DF2": ["stays", "stays unless it decomposes", "may decompose"], "optB88-vdW": ["stays", "stays unless it decomposes", "may decompose"]}, "HfO₂": {"r²SCAN+rVV10": ["thins or decomposes", "thins or decomposes", "thins or decomposes"], "rev-vdW-DF2": ["thins or decomposes", "thins or decomposes", "thins or decomposes"], "optB88-vdW": ["thins or decomposes", "thins or decomposes", "thins or decomposes"], "HSE06-D3(BJ)": ["thins or decomposes", "thins or decomposes", "thins or decomposes"], "ωB97M-V": ["thins or decomposes", "thins or decomposes", "thins or decomposes"]}}, "log10_of_the_precursor's_uptake_on_Cu(111)_over_that_on_HfO₂": {"without the inhibitor": {"r²SCAN+rVV10": ["-3.0 to 0.0", "-5.5 to 0.0", "-7.2 to 0.0"], "rev-vdW-DF2": ["-8.8 to 0.0", "-10.2 to 0.0", "-11.1 to -0.1"], "optB88-vdW": ["-8.1 to 0.0", "-9.6 to 0.0", "-10.6 to 0.0"], "spread": [5.8, 4.7, 3.9]}}, "at_250_C": {"the inhibitor": "By r²SCAN+rVV10, on Cu(111) the inhibitor stays unless it decomposes, and on HfO₂ it thins or decomposes. On Cu(111) heat breaks up a better-held molecule of the layer in very roughly 10^2 s (C₆H₁₃S* → C₆H₁₃* + S*, +1.4 eV), though its fragments lie so high, where its path ended, that they would nearly always rejoin. What that leaves can differ from the calculated gap. On Cu(111) no path was found for a loss by heat (C₆H₁₃S* → C₆H₁₂ + SH*), but its energy is only +1.8 eV, so heat may thin the layer. On HfO₂ the inhibitor's own barrier is rough, as its top is no saddle. On HfO₂ heat removes a better-held molecule of the layer in about 10^-8 s (C₆H₁₃S* + H* → HexSH, +1.3 eV), which may only thin it, as it's crowded. What that leaves can differ from the calculated gap. On HfO₂ H₂O removes a better-held molecule of the layer in about 10^0 s (C₆H₁₃S* + H₂O → HexSH + OH*, +0.5 eV). What that leaves can differ from the calculated gap.", "without the inhibitor": "By r²SCAN+rVV10, on Cu(111) the precursor is taken up by reacting (HfCl₄ → HfCl₃* + Cl*), at about 10^-1 s⁻¹, or at about 10^4 s⁻¹ if that product, which can fall back, is used up at once. On HfO₂ the precursor binds by 2.8 eV and stays, and is assumed to be taken up at every collision, which is an upper limit, as any barrier on its way in is left out. Its calculated uptake is left undecided between the two by all 3 methods."}}, "run_times": {"about": "Measured hours of all the calculations that this pair draws on, most of which other records share. A card is a GPU.", "programs": ["dft", "dft", "PET-MAD-S 1.6.0", "dft-python", "simple-dftd3 1.7"], "r²SCAN+rVV10": {"core_hours": 1859.14}, "rev-vdW-DF2": {"core_hours": 383.16}, "optB88-vdW": {"core_hours": 337.42}, "HSE06-D3(BJ)": {"core_hours": 66.65, "card_hours": 0.24}, "ωB97M-V": {"core_hours": 270.88, "card_hours": 0.55}, "searches, and other runs": {"core_hours": 1121.98, "card_hours": 0.31}}}